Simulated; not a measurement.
{"material": "amorphous SiO₂/largely crystalline HfO₂ with an oxide layer of 75% Ba and 25% Rb", "family": "dipole layers between amorphous silica and largely crystalline hafnia", "design": {"dopant": "Ba", "codopant": "Rb", "share": 25}, "added_cations_1e14_per_cm2": {"Ba": 5.44, "Rb": 1.81}, "method": "Learned potentials made this structure. NEP89 quenched the two films, and PET-MAD relaxed them, and then, with every mass set to 25 u, melted the middle of the stack at 5000 K, held it at 3200 K for 4.5 ps, cooled it to 1400 K in 9 ps and then to 100 K, and relaxed it. r²SCAN at 500 eV (PAW, Γ point, dipole correction) then relaxed it for up to 12 steps, towards 0.12 eV/Å. Atoms tagged 0 stayed where the potentials put them, and those tagged 2 moved as one body. The undoped stacks' and crystalline oxides' values were calculated beforehand in the DFT code, with the same PAW files. A threshold shift is the vacuum step of a blank, which is the same stack with a layer of HfO₂, less this stack's.", "check_against_measurements": "This method missed its check: for six elements, differences between mean shifts were 0.32 V off, where 0.25 was allowed and predicting no change gives 0.44. That supports a large change's direction, and not its size. The other quantities are unchecked. No measured shift was compared for Ba. No measured shift was compared for Rb.", "limits": "There is no silicon channel, gate metal or fixed charge, and the layer was put at the interface by hand. The potentials have no explicit long-range electrostatics. PET-MAD's energies favour large dipoles more than r²SCAN's do, so it probably exaggerates differences between layers. The slab's free faces can set its gap. The melt's height is fixed by an assumed volume for each oxide, which the added thickness mostly repeats.", "note": "This is one small glass. Its step scatters from glass to glass by 0.6 to 1.2 V, depending on the layer, so only the mean of many is a prediction. A state's shares are as the DFT code divides it among the atoms, and another division would give other shares.", "zero_of_the_shifts": "The blank only adds HfO₂ to HfO₂, which should shift nothing, yet its vacuum step lies 0.26 ± 0.05 V from that of the stack with no layer, for an unknown cause. So the zero of these shifts is unsure by about that much, and those from the blank were mostly more negative than the measured ones.", "threshold_shift_of_all_cells_V": {"mean": -1.419, "standard_error": 0.091, "cells": 123, "mean_from_the_stack_with_no_layer": -1.155}, "r2SCAN": {"vacuum_step_hafnia_less_silica_eV": -0.204, "slab_gap_eV": 3.482, "highest_filled_state_shares": {"O": 0.94, "Si": 0.01, "Hf": 0.02, "Rb": 0.01, "Ba": 0.03}, "lowest_empty_state_shares": {"O": 0.39, "Si": 0.0, "Hf": 0.6, "Rb": 0.0, "Ba": 0.01}, "threshold_shift_V": -0.25, "largest_force_left_eV_per_angstrom": 0.053, "dopants": {"Ba": {"effective_coordination_number": 5.14, "oxygen_bond_angstrom": 2.693, "share_of_its_oxygens_on_Si": 0.64, "share_of_its_oxygens_on_Hf": 0.43}, "Rb": {"effective_coordination_number": 7.16, "oxygen_bond_angstrom": 2.967, "share_of_its_oxygens_on_Si": 0.71, "share_of_its_oxygens_on_Hf": 0.36}}, "Si_O_Si_bridges": 44, "oxygens_on_one_Si": 9, "O_O_bonds": 0}, "structure_from_the_learned_potentials": {"cell_angstrom": [10.5, 10.5, 30.0], "elements": "O O Si Si Si O O O Si O O Si O O Si O Si O Si Si O O O O O Si O Si O O O O Si O Si Si O O Si O O O O Si O O O O O O Si O O Si O O O O O O Si O Si O Si Si O O O Si Si O O O O O O O Hf O O Hf O Hf O Hf Hf O Hf O Hf Hf O O Hf O O O Hf O O O O O O Hf O O Hf O O Hf O O Hf O Hf O Hf O Hf Hf Hf O Hf O Hf O O O Hf O O O O O O O O O Hf O O Hf Rb Ba Ba O Ba Ba Ba O O Ba O O O Rb O", "tags": "111000111001100110111010000111100000001000100111101011110011111010111000221111211121221112211211222122211221112111112111122122111212121122111112111111111111111", "positions_angstrom": [[3.266, 9.347, 9.541], [9.652, 0.387, 10.92], [0.959, 7.113, 11.038], [5.177, 0.056, 7.003], [10.236, 8.836, 7.389], [8.065, 0.122, 8.702], [5.929, 3.594, 16.243], [1.164, 5.766, 12.028], [7.895, 5.214, 12.848], [1.141, 4.42, 7.782], [4.697, 5.555, 5.822], [5.449, 9.619, 12.474], [1.645, 0.612, 10.754], [2.021, 5.082, 5.418], [1.091, 3.98, 6.216], [2.62, 7.366, 11.063], [3.869, 8.06, 10.37], [6.965, 6.523, 6.966], [8.981, 9.9, 9.835], [4.754, 5.304, 9.457], [1.037, 6.302, 9.492], [5.476, 10.496, 8.566], [7.867, 6.625, 9.345], [4.266, 1.364, 6.604], [8.49, 2.088, 6.973], [3.159, 6.142, 5.948], [2.283, 10.496, 5.632], [5.57, 0.89, 9.974], [0.154, 6.39, 18.916], [0.804, 3.718, 13.411], [5.51, 4.733, 10.745], [9.384, 10.019, 6.593], [2.674, 8.983, 6.146], [4.204, 9.258, 6.723], [2.622, 1.268, 6.616], [8.585, 3.684, 6.629], [8.774, 4.814, 7.81], [2.877, 6.382, 7.535], [2.755, 0.397, 9.607], [6.706, 0.15, 6.397], [2.934, 7.616, 5.264], [1.292, 8.655, 6.978], [8.56, 4.323, 16.063], [8.154, 0.487, 7.124], [1.854, 2.555, 6.038], [8.117, 8.812, 10.654], [3.207, 4.708, 9.477], [4.9, 8.353, 11.562], [7.779, 3.962, 11.748], [9.471, 7.399, 7.196], [6.239, 3.363, 11.316], [7.084, 4.106, 6.039], [0.653, 8.722, 11.585], [0.563, 5.315, 13.482], [4.655, 6.929, 9.467], [7.427, 6.551, 12.024], [10.009, 3.853, 5.783], [5.543, 4.683, 8.186], [6.091, 0.042, 11.227], [9.782, 6.765, 11.002], [8.278, 7.223, 10.797], [7.748, 2.295, 14.748], [0.525, 10.351, 11.736], [2.164, 1.002, 8.176], [7.257, 3.705, 15.309], [2.068, 5.464, 8.599], [0.643, 0.479, 13.18], [3.987, 1.335, 10.115], [6.415, 2.308, 10.046], [8.352, 6.4, 7.828], [6.032, 5.204, 6.712], [10.206, 9.215, 8.969], [9.265, 3.228, 23.091], [1.759, 10.089, 22.472], [9.756, 10.201, 18.757], [9.72, 3.684, 18.999], [6.429, 9.1, 13.637], [3.375, 5.095, 17.768], [3.202, 8.489, 22.921], [6.941, 4.93, 14.135], [10.1, 4.981, 21.345], [0.208, 8.332, 18.239], [9.844, 8.573, 24.736], [5.725, 3.565, 21.767], [1.79, 1.494, 24.397], [2.971, 1.452, 22.734], [3.493, 8.543, 18.893], [7.606, 4.268, 21.128], [9.685, 5.395, 17.381], [4.019, 3.271, 22.887], [8.577, 1.31, 22.887], [0.391, 10.422, 20.699], [4.006, 9.514, 20.69], [6.701, 4.645, 23.632], [5.691, 10.34, 21.79], [7.12, 9.449, 17.318], [9.656, 6.923, 22.85], [7.103, 7.636, 24.662], [5.827, 6.509, 23.711], [4.3, 10.21, 18.15], [9.77, 10.064, 22.596], [1.395, 3.445, 22.598], [1.871, 8.54, 24.551], [6.768, 1.867, 22.172], [4.65, 5.471, 21.784], [0.516, 6.815, 24.311], [1.613, 6.704, 22.612], [1.805, 9.969, 19.27], [7.598, 3.753, 19.175], [2.115, 4.699, 20.583], [1.782, 4.92, 24.62], [3.395, 0.945, 19.438], [0.796, 4.681, 16.633], [7.714, 5.449, 18.27], [7.787, 0.094, 18.667], [4.845, 7.064, 18.918], [8.61, 5.132, 22.852], [2.621, 7.163, 20.252], [0.453, 3.322, 20.608], [4.55, 1.549, 21.049], [0.738, 6.565, 20.785], [2.914, 5.065, 22.912], [0.402, 3.277, 24.292], [7.112, 9.888, 20.392], [8.272, 8.432, 23.257], [9.786, 1.312, 24.579], [3.875, 5.413, 19.632], [1.814, 1.586, 20.83], [9.712, 1.604, 21.047], [7.27, 10.226, 23.255], [3.952, 3.29, 16.604], [9.806, 5.103, 24.632], [9.402, 5.391, 13.358], [5.287, 8.28, 22.474], [7.375, 6.827, 22.274], [7.318, 1.959, 18.365], [3.832, 6.656, 23.972], [4.198, 10.413, 23.159], [3.984, 7.163, 15.586], [10.446, 8.402, 20.443], [2.49, 6.03, 16.129], [3.196, 2.488, 18.331], [3.59, 1.713, 15.56], [0.578, 10.162, 24.185], [2.276, 9.151, 14.598], [7.113, 7.311, 19.823], [10.27, 3.822, 10.707], [3.221, 4.432, 15.178], [6.467, 7.402, 15.757], [10.332, 2.358, 15.283], [5.884, 0.564, 15.352], [5.461, 4.021, 19.75], [4.246, 10.424, 13.153], [3.084, 2.155, 13.072], [1.995, 7.935, 17.471], [9.545, 7.435, 16.934], [1.174, 6.346, 14.539], [4.218, 5.904, 13.028], [5.435, 2.861, 12.552]]}, "structure_after_r2SCAN": {"cell_angstrom": [10.5, 10.5, 30.0], "elements": "O O Si Si Si O O O Si O O Si O O Si O Si O Si Si O O O O O Si O Si O O O O Si O Si Si O O Si O O O O Si O O O O O O Si O O Si O O O O O O Si O Si O Si Si O O O Si Si O O O O O O O Hf O O Hf O Hf O Hf Hf O Hf O Hf Hf O O Hf O O O Hf O O O O O O Hf O O Hf O O Hf O O Hf O Hf O Hf O Hf Hf Hf O Hf O Hf O O O Hf O O O O O O O O O Hf O O Hf Rb Ba Ba O Ba Ba Ba O O Ba O O O Rb O", "tags": "111000111001100110111010000111100000001000100111101011110011111010111000221111211121221112211211222122211221112111112111122122111212121122111112111111111111111", "positions_angstrom": [[3.239, 9.312, 9.516], [9.647, 0.373, 10.923], [0.941, 7.077, 11.017], [5.177, 0.056, 7.003], [10.236, 8.836, 7.389], [8.065, 0.122, 8.702], [5.79, 3.337, 16.043], [1.126, 5.694, 11.962], [7.858, 5.161, 12.79], [1.141, 4.42, 7.782], [4.697, 5.555, 5.822], [5.446, 9.556, 12.437], [1.625, 0.579, 10.738], [2.021, 5.082, 5.418], [1.091, 3.98, 6.216], [2.609, 7.341, 11.086], [3.843, 8.025, 10.355], [6.965, 6.523, 6.966], [8.974, 9.885, 9.836], [4.737, 5.28, 9.453], [1.048, 6.345, 9.453], [5.476, 10.496, 8.566], [7.842, 6.635, 9.33], [4.266, 1.364, 6.604], [8.49, 2.088, 6.973], [3.159, 6.142, 5.948], [2.283, 10.496, 5.632], [5.553, 0.87, 9.978], [0.069, 6.077, 18.796], [0.698, 3.623, 13.256], [5.492, 4.707, 10.736], [9.384, 10.019, 6.593], [2.674, 8.983, 6.146], [4.204, 9.258, 6.723], [2.622, 1.268, 6.616], [8.585, 3.684, 6.629], [8.774, 4.814, 7.81], [2.877, 6.382, 7.535], [2.743, 0.363, 9.602], [6.706, 0.15, 6.397], [2.934, 7.616, 5.264], [1.292, 8.655, 6.978], [8.399, 4.114, 15.964], [8.154, 0.487, 7.124], [1.854, 2.555, 6.038], [8.116, 8.798, 10.654], [3.193, 4.674, 9.462], [4.922, 8.308, 11.498], [7.76, 3.917, 11.684], [9.471, 7.399, 7.196], [6.214, 3.325, 11.283], [7.084, 4.106, 6.039], [0.633, 8.685, 11.552], [0.509, 5.228, 13.408], [4.615, 6.896, 9.44], [7.405, 6.514, 11.994], [10.009, 3.853, 5.783], [5.543, 4.683, 8.186], [6.087, 0.019, 11.218], [9.767, 6.738, 10.973], [8.268, 7.203, 10.787], [7.666, 2.153, 14.529], [0.519, 10.301, 11.725], [2.164, 1.002, 8.176], [7.135, 3.524, 15.142], [2.068, 5.464, 8.599], [0.648, 0.412, 13.173], [3.968, 1.3, 10.118], [6.396, 2.283, 10.007], [8.352, 6.4, 7.828], [6.032, 5.204, 6.712], [10.206, 9.215, 8.969], [9.047, 2.874, 22.993], [1.541, 9.735, 22.374], [9.56, 9.893, 18.71], [9.542, 3.378, 18.884], [6.429, 9.024, 13.588], [3.182, 4.796, 17.694], [2.983, 8.135, 22.823], [6.867, 4.821, 14.036], [9.877, 4.638, 21.235], [0.052, 8.034, 18.169], [9.625, 8.218, 24.638], [5.506, 3.203, 21.659], [1.571, 1.14, 24.299], [2.752, 1.098, 22.636], [3.314, 8.223, 18.824], [7.4, 3.89, 21.037], [9.532, 5.113, 17.308], [3.8, 2.917, 22.789], [8.358, 0.956, 22.789], [0.177, 10.089, 20.608], [3.789, 9.202, 20.597], [6.482, 4.291, 23.534], [5.48, 10.018, 21.707], [6.989, 9.262, 17.18], [9.438, 6.568, 22.752], [6.884, 7.282, 24.564], [5.609, 6.155, 23.613], [4.098, 9.887, 18.055], [9.552, 9.71, 22.498], [1.176, 3.09, 22.5], [1.652, 8.186, 24.453], [6.534, 1.509, 22.104], [4.434, 5.117, 21.687], [0.298, 6.461, 24.213], [1.395, 6.35, 22.514], [1.593, 9.633, 19.155], [7.405, 3.465, 19.079], [1.9, 4.374, 20.495], [1.564, 4.566, 24.522], [3.184, 0.631, 19.326], [0.621, 4.472, 16.448], [7.553, 5.169, 18.207], [7.609, -0.17, 18.597], [4.659, 6.738, 18.864], [8.391, 4.778, 22.754], [2.431, 6.848, 20.196], [0.248, 2.986, 20.515], [4.342, 1.224, 20.943], [0.524, 6.225, 20.695], [2.695, 4.711, 22.814], [0.183, 2.923, 24.194], [6.875, 9.582, 20.277], [8.054, 8.078, 23.159], [9.567, 0.958, 24.481], [3.678, 5.102, 19.57], [1.605, 1.238, 20.732], [9.491, 1.268, 20.946], [7.051, 9.872, 23.157], [3.818, 3.059, 16.523], [9.588, 4.749, 24.534], [9.351, 5.35, 13.332], [5.068, 7.926, 22.376], [7.154, 6.477, 22.169], [7.129, 1.677, 18.239], [3.613, 6.302, 23.874], [3.979, 10.059, 23.061], [3.928, 6.929, 15.574], [10.239, 8.061, 20.352], [2.395, 5.827, 16.065], [3.019, 2.181, 18.23], [3.444, 1.477, 15.504], [0.359, 9.808, 24.087], [2.314, 9.148, 14.732], [6.919, 7.018, 19.738], [10.263, 3.652, 10.742], [3.102, 4.199, 15.091], [6.464, 7.225, 15.66], [10.236, 2.204, 15.136], [5.834, 0.436, 15.31], [5.268, 3.699, 19.638], [4.217, 10.324, 13.108], [3.049, 2.079, 13.049], [1.835, 7.626, 17.376], [9.325, 7.162, 16.906], [1.151, 6.235, 14.464], [4.132, 5.816, 13.004], [5.4, 2.804, 12.501]]}, "run_times": ["melt and quench of 2 cells with the learned potential PET-MAD, 64 runs (159 atoms): 1,761 to 6,635 s each on 4 vCPUs (AMD EPYC, Intel Xeon).", "r²SCAN relaxation, 123 runs (159 atoms): 126 to 4,817 s each on 16 vCPUs (AMD EPYC, Intel Xeon).", "HSE06 single point, 4 runs (159 atoms): 655 to 1,001 s each on 16 vCPUs (Intel Xeon)."]}